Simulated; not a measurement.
{"formula": "BaPtCd2", "space_group": "Cmcm", "property": "relaxed structure and formation energy", "method": {"name": "r²SCAN", "program": "our DFT code", "known_error": "On alloys and other crystals with few anions or none in our tests, it missed measured formation enthalpies by 0.05 eV per atom and volumes by 1.5% on average. Its competing phases and elements may have used one too. Put on one zero, their energies agreed within 0.13 meV per atom in nine of ten, but about one magnetic run in fifty ended in another state."}, "notes": ["A learned potential took the relaxation's first steps, and DFT finished it. No distortion of lower symmetry was looked for, except any that an order of spins or orbitals brings, so the crystal may be unstable against one.", "The values with spin–orbit coupling rest on a further run, with no atom moved. All the others leave it out. In our tests on six compounds, our DFT code and VASP differed by 0.01 eV per atom on average in the coupling's effect on the formation energy.", "The hull is built from a list of measured and predicted phases of these elements, in the same method. Most of those were relaxed by a learned potential and then loosely by DFT, which in a few left the potential's cell as it was.", "In our tests the cohesive energies of 22 transition metals missed by 0.4 eV per atom on average, and a compound carries its elements' errors in proportion.", "The states at the Fermi level are averaged over about 0.1 eV.", "The formation energy is relative to bcc Ba, fcc Pt and hcp Cd.", "Our list of phases has no other structure of this formula, so none was compared."], "values": {"formation_energy_eV_per_atom": -0.596, "energy_above_hull_meV_per_atom": 0, "cohesive_energy_eV_per_atom": 3.06, "band_gap_eV": 0.0, "states_at_fermi_level_per_eV_per_atom": 0.49, "unenhanced_sommerfeld_coefficient_mJ_per_K2_per_mol_of_atoms": 1.15, "density_g_per_cm3": 8.85, "volume_Å3_per_atom": 26.14, "magnetic_order": "none", "formation_energy_with_spin_orbit_eV_per_atom": -0.569, "band_gap_with_spin_orbit_eV": 0.0, "states_at_fermi_level_with_spin_orbit_per_eV_per_atom": 0.5, "dimensions_of_bonding": 3, "is_polar": false, "nearest_neighbours_Å": {"Pt–Cd": 2.84, "Ba–Pt": 3.14}, "neighbours": {"Ba": "3 Pt (1 at 3.14 and 2 at 3.35 Å) and 10 Cd (2 at 3.55, 4 at 3.58 and 4 at 3.69 Å)", "Pt": "6 Cd (4 at 2.84 and 2 at 2.87 Å) and 3 Ba (1 at 3.14 and 2 at 3.35 Å)", "Cd": "3 Pt (2 at 2.84 and 1 at 2.87 Å), 3 Cd (2 at 3.16 and 1 at 3.21 Å) and 5 Ba (1 at 3.55, 2 at 3.58 and 2 at 3.69 Å)"}, "lowest_mixture_of_other_formulas": [{"formula": "BaPtCd", "space_group": "Pnma", "share_of_atoms": 0.485, "formation_energy_eV_per_atom": -0.706, "structure_is_by_analogy": true}, {"formula": "BaPt2Cd4", "space_group": "P4_2/mnm", "share_of_atoms": 0.309, "formation_energy_eV_per_atom": -0.544, "structure_is_from": "the Materials Project"}, {"formula": "Ba3Cd11", "space_group": "Immm", "share_of_atoms": 0.206, "formation_energy_eV_per_atom": -0.314, "structure_is_from": "Alexandria"}], "energy_above_that_mixture_meV_per_atom": -21}, "structure": {"cell": {"a": 4.492, "b": 11.242, "c": 8.28}, "sites": [["Ba", "4c", 0, 0.0582, 0.25], ["Pt", "4c", 0, 0.7793, 0.25], ["Cd", "8f", 0, 0.34, 0.0563]], "relaxed_in": "r²SCAN", "before_relaxation": {"source": "a calculated one from the Materials Project", "space_group": "Cmcm", "cell": {"a": 4.489, "b": 11.316, "c": 8.344}, "sites": [["Ba", "4c", 0, 0.0576, 0.25], ["Pt", "4c", 0, 0.7779, 0.25], ["Cd", "8f", 0, 0.3391, 0.0564]]}}, "notes_on_the_results": {"notes": ["The relaxed crystal is itself among the listed phases, one from the Materials Project, and the Materials Project or the COD lists a sample in its space group.", "No lower state came from starting with parallel spins."]}, "run_times": {"relaxation_and_ground_state": ["Our DFT code, r²SCAN single point, 5 runs (8 atoms): from 12 s (192 k-points, light settings) to 22 s (480 k-points) on 4 vCPUs (AMD EPYC), summing to 85 s.", "Our DFT code, r²SCAN relaxation, 2 runs (8 atoms): 12 s (240 k-points, 5 steps) and 15 s (480 k-points, 4 steps) on 16 vCPUs (AMD EPYC).", "Our DFT code, r²SCAN single point with band energies (8 atoms, 240 k-points, bands at 193 k-points): 17 s on 16 vCPUs (AMD EPYC).", "Our DFT code, r²SCAN single point with density of states (8 atoms, 108 k-points, 864-point k-mesh for the density of states): 11 s on 16 vCPUs (AMD EPYC).", "Our DFT code, r²SCAN+SOC single point with density of states (8 atoms, 108 k-points, 864-point k-mesh for the density of states): 53 s on 16 vCPUs (AMD EPYC).", "Together these used 34 vCPU-minutes."]}}